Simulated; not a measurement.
{"formula": "MoSn2", "space_group": "P6_222", "property": "core-level shift in X-ray photoemission", "of": {"line": "Sn 3d", "reference": "white tin, in space group 141"}, "method": {"name": "r²SCAN without spin–orbit coupling, with a core electron lifted to the Fermi level on one atom in a supercell of 54 atoms, and the valence electrons relaxed (ΔSCF). Our own script subtracts the reference crystal's result", "program": "VASP 6.6.1", "known_error": "In our tests on 43 lines of metals it missed the measured shifts by 0.3 eV on average, and Pd's and Pt's in intermetallics were about 0.6 too high."}, "notes": ["The sites of Sn are numbered as the structure lists them, and a value without a site is the mean over its atoms.", "A positive shift is a higher binding energy than the reference's. The initial-state part is from the level's depth in the ground state, and the screening part is positive where the hole is screened less well than in the reference. Satellites, vibrations and surfaces are left out.", "The level's depth is from the crystal's own cell, and the screening part from two runs of the supercell with the same settings, with the hole and without. There the hole's atom is a species of its own, and the others may have softer PAW files.", "The reference was calculated at its measured structure.", "The remaining notes are on the crystal's structure and ground state.", "r²SCAN puts grey tin, the reference for Sn, about 0.1 eV per atom too far below white tin, the metal (against the real difference in Mehl et al., arXiv:2010.07168). So a metal's formation energy can be about 0.1 eV too high for each Sn atom, as our fit to measured intermetallics also finds, with a wide scatter. That changes its energy above the hull only where elemental Sn is a competing phase."], "values": {"binding_energy_from_the_fermi_level_eV": 484.75, "binding_energy_shift_eV": -0.15, "initial_state_part_eV": -0.32, "screening_part_eV": 0.17, "binding_energy_from_the_fermi_level_by_site_eV": {"Sn1": 484.68, "Sn2": 484.82}, "binding_energy_shift_by_site_eV": {"Sn1": -0.22, "Sn2": -0.08}, "initial_state_part_by_site_eV": {"Sn1": -0.38, "Sn2": -0.27}, "screening_part_by_site_eV": {"Sn1": 0.16, "Sn2": 0.18}, "counted_from": "the Fermi level", "reference_counted_from": "the Fermi level"}, "structure": {"cell": {"a": 5.513, "c": 14.241}, "sites": [["Mo", "3a", 0, 0, 0], ["Mo", "3c", 0.5, 0, 0], ["Sn", "6f", 0.5, 0, 0.3968], ["Sn", "6j", 0.1673, 0.3346, 0.5]], "relaxed_in": "r²SCAN", "starting_structure": "a calculated one from the Materials Project"}, "ground_state": {"method": "r²SCAN", "program": "our DFT code", "energy_above_hull_meV_per_atom": 61, "magnetic_order": "none"}, "run_times": {"this_property": ["VASP, r²SCAN ground state with its core levels, 2 runs: 51 s (2 atoms, 4,320 k-points) and 5.2 min (18 atoms, 324 k-points) on 16 vCPUs (AMD EPYC).", "VASP, r²SCAN ΔSCF core-level binding energy from a ground state and a core-hole run, 3 runs: from 2.8 min (32 atoms, 3×3×3 k-mesh) to 22 min (54 atoms, 48 k-points) on 16 vCPUs, summing to 40 min.", "Together these used 12 vCPU-hours.", "Its runs, timed or not, include those on its reference."]}}